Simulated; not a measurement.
{"formula": "Cu2CoSnS4", "space_group": "I-42m", "property": "the optical frequencies, with the atoms that move in each", "method": {"name": "lattice dynamics at Γ, starting from the crystal as relaxed in RPBE", "program": "our DFT code", "run_in": "RPBE", "as_run": ["Our DFT code calculated the vibrations at Γ by perturbation theory in RPBE, for the relaxed crystal, in its magnetic order and averaged over that order's domains."], "in_general": "The harmonic frequencies at the zone centre of the primitive cell are calculated in the ground state's own method and magnetic order, for a metal or an insulator. They leave out the longitudinal shift, anharmonicity and the rest of the zone, so they can't show that a crystal is stable. Against 15 or more crystals' measurements, r²SCAN's and HSE06's highest frequency was typically 2 or 3% off, more if soft. Our DFT code gives the force constants, or VASP the forces on displaced atoms, from which our own scripts take them. The scripts impose the crystal's symmetry and the acoustic sum rule, and find the modes."}, "notes": ["Our DFT code calculated the vibrations at Γ by perturbation theory in RPBE, for the relaxed crystal, in its magnetic order and averaged over that order's domains."], "values": {"lowest_optical_vibration_at_Γ_in_cm⁻¹": 80, "highest_vibration_at_Γ_without_the_longitudinal_shift_in_cm⁻¹": 301}, "structure": {"cell": {"a": 5.487, "c": 10.901}, "sites": [["Cu", "4d", 0, 0.5, 0.25], ["Co", "2a", 0, 0, 0], ["Sn", "2b", 0, 0, 0.5], ["S", "8i", 0.2335, 0.2335, 0.1308]], "relaxed_in": "RPBE", "starting_structure": "a measured one from the Crystallography Open Database"}, "notes_on_the_results": {"notes": ["Optical vibrations at Γ in cm⁻¹, each with the element that has the largest share of its kinetic energy: 80 (×2, 50% Cu), 81 (92% Cu), 101 (×2, 67% Cu), 106 (50% Sn), 144 (67% Cu), 154 (×2, 39% Co), 227 (×2, 75% S), 246 (100% S), 253 (100% S), 276 (92% S), 277 (×2, 79% S), 281 (57% S), 284 (100% S), 291 (×2, 82% S), 301 (87% S). In a polar crystal these are the transverse frequencies.", "Each element's frequency in cm⁻¹, if one of its atoms moved in every primitive cell, all in step, with the other atoms held, as a root mean square over sites and directions: Cu 119, Co 180, Sn 147 and S 250. The root mean square of all the frequencies at Γ, with the three acoustic ones as zero, is 204 cm⁻¹."]}, "run_times": {"this_calculation": ["Our DFT code, RPBE DFPT Γ-point phonons with their ground state (16 atoms, 120 k-points, spin-polarised): 2.6 h on 16 vCPUs (Intel Xeon)."]}}